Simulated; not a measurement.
{"material": "amorphous MgSiO₃ on monolayer MoS₂", "family": "amorphous insulators on monolayer channels", "design": {"channel": "MoS2", "host": "Si", "guest": "Mg", "share": 0.5, "nitrogen": 0}, "what": "one periodic stack of amorphous MgSiO₃ and monolayer MoS₂, with two interfaces", "formula": "Mg27Mo12H8O85S24Si27", "method": "A stack is periodic, with one perfect trigonal prismatic sheet of 12 formula units between the two faces of a film of the insulator. The film was melted and quenched alone by the learned potential PET-MAD, with every mass set to 25 u, and four hydrogens on each face, which extra anions balance (two H₂O in an oxide). Restraints kept it within 21 Å, the anions apart, and each hydrogen on an anion near its face. That potential, with D3's dispersion, laid the sheet on the film and set the stack's height. Then r²SCAN+rVV10 relaxed its atoms for up to about eight steps at Γ, and r²SCAN at one other k-point lined up the sheet and the film's middle by the potentials at their atoms. The insulator's edges are medians over 6 cells of the glass alone, which PET-MAD quenched and r²SCAN relaxed. They are from PBE0 with 1/ε∞ of exact exchange, in one snapshot of PET-MAD's zero-point and 300 K vibrations. The sheet is cut from the 2H crystal, as r²SCAN+rVV10 relaxes that. Its edges are the free sheet's in HSE06, each moved as spin–orbit coupling moves r²SCAN's. The code is our DFT code, but for the crystal, the spin–orbit shifts and the glass's ε∞, which are VASP's.", "check_against_measurements": {"summary": "This method failed its check, against 20 barriers for holes by photoemission on MoS₂ and WS₂ of one or more layers. A change of insulator was 1.31 eV off (root mean square), where 0.5 was allowed and predicting no change gives 1.28. The values were 1.0 eV off, and the worst, one each of TiO₂ and ZnO, 2.5 eV. Three changes of channel on silica were 0.95 eV off, against 0.57. Six conduction edges by internal photoemission were from 0.4 eV too low to 1.4 eV too high. These figures are from before hydrogen was tethered to the anions in the melt. The channel's gap, which the barrier for electrons subtracts, is unchecked, as are the density, the permittivity and the bonds.", "properties": {}}, "caveats": ["The barriers rest on the dipoles of the film's faces, which the potential and the assumed amount of hydrogen set, and the standard errors leave that out. The potential feels no long-range field, and nothing keeps a film unpolarised. So a stack's barriers are for the film's middle, between faces whose own can differ by 2 eV. An insulator that is grown on a sheet may meet it quite differently, and its screening of the sheet's gap isn't included.", "A stack has a gap if r²SCAN gives it over 0.3 eV at its one k-point. The others are averaged in, and the mean is unsound if they are the majority.", "By our own rule, a cell is partly crystallised if its cations' strongest Bragg peak is over half a perfect crystal's. Glassy ones have 0.15 to 0.4 of it, and some lie between.", "The hybrid's gaps of these glasses can miss those of real films by about 2 eV either way. Silica's is 9.9 eV against a measured 8.9 (Afanas'ev and Stesmans, 2000).", "The quick quench leaves defects in some films, such as molecules of water, or silicon with under four anions."], "against_photoemission": "This very pair wasn't compared. In the check's SiO₂ on monolayer MoS₂, the insulator's conduction edge over the channel's valence edge is 1.41 eV above one group's measured value. In the check's SiO₂ on multilayer MoS₂, the insulator's conduction edge over the channel's valence edge is 0.97 eV above one group's measured value. This design may miss by another amount.", "this_stack": {"electron_barrier_ev": 2.91, "hole_barrier_ev": 2.861, "r2scan_gap_at_one_k_point_ev": 2.124}, "mean_of_all_stacks": {"electron_barrier_ev": 2.913, "hole_barrier_ev": 2.859, "percent_with_a_gap": 100.0}, "partly_crystallised": false, "strongest_bragg_peak_of_the_cations": 0.262, "closest_pair_across_without_hydrogen": {"atoms": "S–O", "angstrom": 3.0}, "hydrogens_on_no_anion": 0, "oxygens_with_two_or_more_hydrogens": 0, "silicons_with_under_four_anions": 0, "quench_ps": 15.0, "structure_from_learned_potential": {"lattice_angstrom": [[11.0, 0.0, 0.0], [-5.5, 9.526, 0.0], [0.0, 0.0, 25.938]], "sites_fractional": [["Mo", 0.1783, 0.6612, 0.0511], ["S", 0.8466, 0.3288, 0.9903], ["S", 0.8453, 0.3276, 0.1102], ["Mo", 0.346, 0.9944, 0.0509], ["S", 0.0128, 0.6619, 0.9908], ["S", 0.0124, 0.6622, 0.1107], ["Mo", 0.1788, 0.1611, 0.0512], ["S", 0.8457, 0.8277, 0.9912], ["S", 0.8461, 0.8277, 0.1111], ["Mo", 0.3457, 0.4954, 0.0511], ["S", 0.0128, 0.161, 0.9911], ["S", 0.0129, 0.1619, 0.1112], ["Mo", 0.5109, 0.8263, 0.0512], ["S", 0.1794, 0.4951, 0.9911], ["S", 0.1785, 0.495, 0.1109], ["Mo", 0.5129, 0.3284, 0.0509], ["S", 0.1793, 0.9945, 0.9913], ["S", 0.1792, 0.9943, 0.1109], ["Mo", 0.6792, 0.6619, 0.0511], ["S", 0.3455, 0.3284, 0.9915], ["S", 0.3459, 0.3291, 0.1107], ["Mo", 0.8479, 0.9943, 0.0514], ["S", 0.5122, 0.6611, 0.9911], ["S", 0.5121, 0.6614, 0.1111], ["Mo", 0.6799, 0.1624, 0.0501], ["S", 0.3447, 0.8271, 0.9913], ["S", 0.345, 0.828, 0.1111], ["Mo", 0.8464, 0.4954, 0.0506], ["S", 0.5121, 0.1622, 0.9907], ["S", 0.5143, 0.1615, 0.1099], ["Mo", 0.0119, 0.8275, 0.0508], ["S", 0.6791, 0.4956, 0.9909], ["S", 0.6796, 0.4953, 0.1108], ["Mo", 0.0126, 0.3278, 0.0508], ["S", 0.6809, 0.9937, 0.9923], ["S", 0.6791, 0.9954, 0.1101], ["Mg", 0.2901, 0.4771, 0.4934], ["Mg", 0.2828, 0.3001, 0.7252], ["O", 0.3372, 0.4052, 0.3293], ["O", 0.7197, 0.5591, 0.455], ["Si", 0.5025, 0.2334, 0.2585], ["Mg", 0.4457, 0.784, 0.8357], ["Si", 0.5621, 0.6115, 0.7767], ["O", 0.8214, 0.4236, 0.5825], ["Mg", 0.6453, 0.3412, 0.4201], ["O", 0.2657, 0.5463, 0.66], ["Mg", 0.6564, 0.4493, 0.6066], ["Si", 0.5647, 0.0768, 0.8399], ["O", 0.0585, 0.9799, 0.4574], ["O", 0.2315, 0.7838, 0.6815], ["O", 0.5303, 0.386, 0.2765], ["O", 0.489, 0.8129, 0.5776], ["O", 0.9929, 0.6604, 0.4833], ["O", 0.819, 0.5104, 0.3026], ["Si", 0.2977, 0.037, 0.7831], ["O", 0.5256, 0.6566, 0.8305], ["O", 0.1905, 0.2676, 0.4631], ["O", 0.9986, 0.0679, 0.6349], ["Mg", 0.3446, 0.6074, 0.7312], ["Si", 0.823, 0.3014, 0.6159], ["O", 0.7441, 0.3757, 0.7602], ["Si", 0.0976, 0.1199, 0.4928], ["O", 0.5135, 0.9331, 0.6876], ["O", 0.4423, 0.198, 0.4654], ["Si", 0.2055, 0.6841, 0.3382], ["O", 0.5799, 0.1316, 0.4078], ["O", 0.5967, 0.9817, 0.8018], ["O", 0.1381, 0.5088, 0.7596], ["O", 0.1927, 0.1259, 0.5412], ["Mg", 0.5767, 0.715, 0.3997], ["O", 0.8487, 0.462, 0.4106], ["Si", 0.8855, 0.6106, 0.4362], ["O", 0.5993, 0.9079, 0.4067], ["Mg", 0.9819, 0.2102, 0.3419], ["O", 0.3753, 0.037, 0.7266], ["O", 0.0886, 0.5763, 0.298], ["Si", 0.862, 0.1854, 0.523], ["Si", 0.6213, 0.5759, 0.4994], ["Mg", 0.9985, 0.5317, 0.5362], ["Mg", 0.4823, 0.9588, 0.5386], ["O", 0.9261, 0.5033, 0.8366], ["O", 0.6102, 0.6102, 0.341], ["O", 0.8361, 0.1698, 0.3956], ["O", 0.6716, 0.1632, 0.6273], ["O", 0.8739, 0.8339, 0.6987], ["O", 0.5105, 0.3554, 0.3784], ["O", 0.9316, 0.7442, 0.3942], ["Si", 0.6721, 0.0622, 0.3823], ["O", 0.6467, 0.2323, 0.2439], ["O", 0.3105, 0.4788, 0.5695], ["O", 0.3755, 0.9285, 0.4736], ["O", 0.1542, 0.8906, 0.7799], ["Mg", 0.4001, 0.254, 0.5342], ["O", 0.3032, 0.0146, 0.3892], ["Si", 0.2964, 0.9926, 0.3267], ["O", 0.1322, 0.6917, 0.5938], ["O", 0.1731, 0.0079, 0.2998], ["O", 0.2718, 0.303, 0.6503], ["O", 0.73, 0.8414, 0.6231], ["O", 0.9964, 0.0109, 0.3639], ["O", 0.6952, 0.0643, 0.5162], ["Si", 0.8212, 0.3567, 0.8119], ["Mg", 0.0423, 0.8275, 0.7141], ["O", 0.8968, 0.8356, 0.2825], ["Mg", 0.9632, 0.3743, 0.4209], ["Mg", 0.5842, 0.7021, 0.5774], ["O", 0.9079, 0.2767, 0.7936], ["Si", 0.2095, 0.8421, 0.6226], ["O", 0.1729, 0.1227, 0.8764], ["O", 0.7, 0.5914, 0.7691], ["O", 0.4133, 0.0652, 0.8268], ["O", 0.4683, 0.4338, 0.4953], ["O", 0.9379, 0.0941, 0.5052], ["Mg", 0.8054, 0.6676, 0.3204], ["O", 0.1638, 0.326, 0.8242], ["O", 0.9008, 0.2269, 0.5837], ["Mg", 0.1022, 0.649, 0.8061], ["O", 0.5081, 0.5603, 0.6367], ["Mg", 0.7069, 0.9165, 0.4748], ["Mg", 0.4859, 0.126, 0.6416], ["Mg", 0.0754, 0.5507, 0.6883], ["Si", 0.7397, 0.1748, 0.2715], ["O", 0.4826, 0.2665, 0.5996], ["O", 0.937, 0.4799, 0.2158], ["O", 0.5837, 0.7326, 0.7334], ["O", 0.4073, 0.371, 0.8625], ["Mg", 0.2896, 0.6511, 0.5773], ["Mg", 0.9806, 0.2165, 0.6696], ["Si", 0.2805, 0.4877, 0.3659], ["O", 0.2026, 0.5944, 0.5075], ["O", 0.1488, 0.6713, 0.3952], ["Si", 0.5027, 0.4442, 0.3304], ["O", 0.2508, 0.7012, 0.8583], ["O", 0.9571, 0.6237, 0.7307], ["Si", 0.3705, 0.8822, 0.7179], ["O", 0.3499, 0.777, 0.7641], ["Mg", 0.6333, 0.9592, 0.6291], ["Si", 0.8621, 0.9426, 0.6607], ["O", 0.9231, 0.3336, 0.4938], ["Si", 0.93, 0.4769, 0.2788], ["O", 0.4395, 0.1185, 0.3039], ["O", 0.5224, 0.9778, 0.8925], ["O", 0.7898, 0.099, 0.2292], ["O", 0.6895, 0.2367, 0.8469], ["O", 0.3572, 0.9609, 0.5974], ["O", 0.6645, 0.0659, 0.3189], ["O", 0.326, 0.6373, 0.3384], ["Mg", 0.1995, 0.7359, 0.4639], ["O", 0.3959, 0.1813, 0.2101], ["O", 0.683, 0.5935, 0.5563], ["O", 0.0907, 0.2604, 0.7311], ["O", 0.2801, 0.1799, 0.784], ["O", 0.7201, 0.5161, 0.6773], ["O", 0.7876, 0.8478, 0.4255], ["Si", 0.7829, 0.5256, 0.7343], ["Mg", 0.3742, 0.3302, 0.4308], ["O", 0.1142, 0.3851, 0.3752], ["O", 0.3753, 0.5264, 0.4183], ["Si", 0.0151, 0.9797, 0.3024], ["O", 0.1317, 0.923, 0.6437], ["Si", 0.2583, 0.2566, 0.839], ["Mg", 0.6539, 0.9368, 0.7396], ["O", 0.7993, 0.0342, 0.6891], ["O", 0.2797, 0.8422, 0.3145], ["O", 0.0112, 0.1192, 0.2788], ["O", 0.8861, 0.3071, 0.2949], ["Si", 0.3394, 0.4646, 0.6297], ["Si", 0.4191, 0.0591, 0.4351], ["O", 0.5935, 0.7083, 0.4922], ["Si", 0.9447, 0.8978, 0.4121], ["Mg", 0.6761, 0.6737, 0.6789], ["O", 0.9307, 0.365, 0.6643], ["Mg", 0.1805, 0.1115, 0.6151], ["Si", 0.0714, 0.3443, 0.7781], ["O", 0.4173, 0.4791, 0.7526], ["H", 0.3768, 0.2487, 0.1938], ["H", 0.9437, 0.1016, 0.2509], ["H", 0.7405, 0.0638, 0.1969], ["H", 0.8538, 0.4703, 0.1999], ["H", 0.4416, 0.4715, 0.8571], ["H", 0.5968, 0.9965, 0.9167], ["H", 0.2193, 0.6679, 0.8926], ["H", 0.2178, 0.11, 0.9061]]}, "structure_after_r2scan": {"lattice_angstrom": [[11.0, 0.0, 0.0], [-5.5, 9.526, 0.0], [0.0, 0.0, 25.938]], "sites_fractional": [["Mo", 0.1923, 0.6527, 0.0501], ["S", 0.8602, 0.3203, 0.989], ["S", 0.8591, 0.3189, 0.1095], ["Mo", 0.3605, 0.9866, 0.0499], ["S", 0.0263, 0.6527, 0.9893], ["S", 0.0261, 0.6534, 0.1099], ["Mo", 0.1929, 0.153, 0.05], ["S", 0.8596, 0.8193, 0.9896], ["S", 0.8604, 0.8194, 0.1102], ["Mo", 0.3592, 0.4867, 0.0498], ["S", 0.0266, 0.1528, 0.9897], ["S", 0.0266, 0.1532, 0.1104], ["Mo", 0.5252, 0.8184, 0.05], ["S", 0.1926, 0.4863, 0.9894], ["S", 0.1922, 0.4859, 0.1102], ["Mo", 0.5265, 0.3199, 0.0503], ["S", 0.194, 0.9866, 0.9898], ["S", 0.193, 0.9858, 0.11], ["Mo", 0.693, 0.6531, 0.05], ["S", 0.3597, 0.3196, 0.99], ["S", 0.3591, 0.3207, 0.1099], ["Mo", 0.861, 0.9862, 0.0501], ["S", 0.5261, 0.6527, 0.9895], ["S", 0.5259, 0.6526, 0.1102], ["Mo", 0.6932, 0.1538, 0.0492], ["S", 0.3585, 0.8185, 0.9901], ["S", 0.3592, 0.8194, 0.1104], ["Mo", 0.8598, 0.4864, 0.0496], ["S", 0.5259, 0.1548, 0.9897], ["S", 0.5281, 0.153, 0.1097], ["Mo", 0.0263, 0.8193, 0.0496], ["S", 0.6926, 0.4863, 0.9897], ["S", 0.6936, 0.4865, 0.1104], ["Mo", 0.0261, 0.3193, 0.0497], ["S", 0.6941, 0.9854, 0.9904], ["S", 0.6928, 0.9865, 0.1096], ["Mg", 0.2855, 0.4794, 0.493], ["Mg", 0.2821, 0.3019, 0.725], ["O", 0.3332, 0.4082, 0.3283], ["O", 0.7148, 0.5622, 0.4546], ["Si", 0.5006, 0.2349, 0.2581], ["Mg", 0.4402, 0.7843, 0.836], ["Si", 0.5595, 0.6127, 0.7781], ["O", 0.8201, 0.4273, 0.5831], ["Mg", 0.6406, 0.3432, 0.42], ["O", 0.26, 0.5462, 0.6613], ["Mg", 0.6568, 0.4548, 0.6067], ["Si", 0.5609, 0.0792, 0.8412], ["O", 0.0554, 0.9817, 0.4576], ["O", 0.2288, 0.7858, 0.6816], ["O", 0.5245, 0.3862, 0.2758], ["O", 0.4861, 0.817, 0.5772], ["O", 0.9882, 0.6633, 0.4831], ["O", 0.8131, 0.5098, 0.3033], ["Si", 0.2942, 0.0379, 0.7842], ["O", 0.5213, 0.6572, 0.8319], ["O", 0.186, 0.2692, 0.4627], ["O", 0.9942, 0.0704, 0.6354], ["Mg", 0.3423, 0.6088, 0.732], ["Si", 0.8207, 0.3044, 0.6166], ["O", 0.7415, 0.3771, 0.7602], ["Si", 0.0941, 0.1218, 0.4928], ["O", 0.5103, 0.9327, 0.6889], ["O", 0.4403, 0.2012, 0.4651], ["Si", 0.2008, 0.6871, 0.3374], ["O", 0.5761, 0.1332, 0.4071], ["O", 0.5903, 0.9821, 0.8031], ["O", 0.1356, 0.5096, 0.7614], ["O", 0.1898, 0.1283, 0.5412], ["Mg", 0.5743, 0.7158, 0.4001], ["O", 0.8443, 0.4638, 0.4109], ["Si", 0.8808, 0.6129, 0.436], ["O", 0.5955, 0.9095, 0.4057], ["Mg", 0.9785, 0.2132, 0.3418], ["O", 0.372, 0.0377, 0.7281], ["O", 0.0838, 0.58, 0.2969], ["Si", 0.8593, 0.1883, 0.5234], ["Si", 0.6164, 0.5786, 0.4992], ["Mg", 0.9954, 0.5356, 0.5361], ["Mg", 0.4806, 0.9655, 0.5391], ["O", 0.922, 0.505, 0.8372], ["O", 0.6066, 0.6115, 0.3404], ["O", 0.8325, 0.1715, 0.3952], ["O", 0.6686, 0.1663, 0.6276], ["O", 0.87, 0.8363, 0.6993], ["O", 0.5056, 0.3568, 0.3779], ["O", 0.9271, 0.7463, 0.3939], ["Si", 0.6686, 0.0643, 0.3817], ["O", 0.6445, 0.2346, 0.2431], ["O", 0.3088, 0.4846, 0.5697], ["O", 0.3729, 0.9318, 0.4738], ["O", 0.1502, 0.8919, 0.7812], ["Mg", 0.3973, 0.2576, 0.5342], ["O", 0.2999, 0.0169, 0.3891], ["Si", 0.2943, 0.9965, 0.3266], ["O", 0.1319, 0.6989, 0.5926], ["O", 0.1731, 0.016, 0.2997], ["O", 0.269, 0.3055, 0.6499], ["O", 0.7258, 0.8443, 0.6236], ["O", 0.9933, 0.0127, 0.364], ["O", 0.6925, 0.0684, 0.5161], ["Si", 0.818, 0.3583, 0.8123], ["Mg", 0.0377, 0.8299, 0.7154], ["O", 0.8965, 0.8384, 0.2823], ["Mg", 0.9594, 0.3761, 0.4211], ["Mg", 0.58, 0.7047, 0.578], ["O", 0.9049, 0.2781, 0.7945], ["Si", 0.2075, 0.8463, 0.6233], ["O", 0.1739, 0.1251, 0.8781], ["O", 0.698, 0.5934, 0.7707], ["O", 0.4081, 0.066, 0.8289], ["O", 0.4638, 0.4362, 0.4949], ["O", 0.9354, 0.0969, 0.506], ["Mg", 0.8014, 0.6692, 0.3197], ["O", 0.1585, 0.3244, 0.8262], ["O", 0.8983, 0.2304, 0.5841], ["Mg", 0.0982, 0.6514, 0.8071], ["O", 0.504, 0.5646, 0.6376], ["Mg", 0.7012, 0.919, 0.4746], ["Mg", 0.4842, 0.1336, 0.6417], ["Mg", 0.0736, 0.551, 0.6901], ["Si", 0.7372, 0.1767, 0.2708], ["O", 0.4836, 0.2735, 0.5988], ["O", 0.9302, 0.4819, 0.2156], ["O", 0.5804, 0.7345, 0.7353], ["O", 0.4058, 0.3726, 0.8628], ["Mg", 0.287, 0.6563, 0.5757], ["Mg", 0.9773, 0.2185, 0.6709], ["Si", 0.2768, 0.491, 0.3651], ["O", 0.1973, 0.596, 0.5066], ["O", 0.1451, 0.676, 0.3945], ["Si", 0.4983, 0.4457, 0.3298], ["O", 0.2471, 0.7055, 0.8595], ["O", 0.9542, 0.626, 0.7317], ["Si", 0.3668, 0.8829, 0.7186], ["O", 0.3444, 0.777, 0.7647], ["Mg", 0.6286, 0.9615, 0.6299], ["Si", 0.8579, 0.945, 0.6613], ["O", 0.9204, 0.3362, 0.494], ["Si", 0.9249, 0.4784, 0.2786], ["O", 0.4386, 0.1216, 0.3042], ["O", 0.5233, 0.9845, 0.8948], ["O", 0.7902, 0.1042, 0.2281], ["O", 0.6859, 0.239, 0.8471], ["O", 0.356, 0.9668, 0.5988], ["O", 0.6619, 0.0678, 0.3181], ["O", 0.3206, 0.6396, 0.3372], ["Mg", 0.1954, 0.739, 0.4635], ["O", 0.4003, 0.1826, 0.2078], ["O", 0.6786, 0.5972, 0.556], ["O", 0.0896, 0.2623, 0.7321], ["O", 0.2776, 0.1814, 0.7847], ["O", 0.7162, 0.5191, 0.6782], ["O", 0.7844, 0.8511, 0.4259], ["Si", 0.7802, 0.5281, 0.7352], ["Mg", 0.3701, 0.3321, 0.4306], ["O", 0.1105, 0.3885, 0.3747], ["O", 0.3716, 0.5288, 0.4175], ["Si", 0.0134, 0.9831, 0.3026], ["O", 0.1287, 0.9259, 0.6448], ["Si", 0.2563, 0.2579, 0.8398], ["Mg", 0.6513, 0.9393, 0.7411], ["O", 0.7956, 0.0366, 0.6901], ["O", 0.2745, 0.8453, 0.3134], ["O", 0.0087, 0.1222, 0.279], ["O", 0.8832, 0.3091, 0.2941], ["Si", 0.3356, 0.4681, 0.6301], ["Si", 0.4162, 0.0616, 0.4349], ["O", 0.5874, 0.7099, 0.4911], ["Si", 0.9412, 0.8998, 0.4123], ["Mg", 0.6715, 0.6761, 0.6801], ["O", 0.9273, 0.367, 0.6653], ["Mg", 0.1748, 0.1127, 0.6152], ["Si", 0.0689, 0.3448, 0.7795], ["O", 0.4153, 0.4803, 0.7535], ["H", 0.3404, 0.222, 0.2026], ["H", 0.9433, 0.1067, 0.2506], ["H", 0.7336, 0.0533, 0.1988], ["H", 0.8423, 0.4585, 0.1996], ["H", 0.4393, 0.4731, 0.858], ["H", 0.6035, 0.9986, 0.915], ["H", 0.216, 0.6764, 0.8941], ["H", 0.2265, 0.1022, 0.9019]]}, "definitions": "The barrier for holes is the channel's valence edge less the insulator's, and that for electrons is the insulator's conduction edge less the channel's. By our own rule, the glass's valence edge passes over one filled level for every 20 anions, which in oxides usually puts it 0.2 to 0.7 eV under the highest, and with nitrogen can put it further. Its conduction edge passes over up to as many empty levels that are spread over fewer than ten atoms.", "run_times": ["r²SCAN and HSE06 on the channel in our DFT code, 2 runs (3 to 12 atoms): 8 to 30 s each on 16 vCPUs (AMD EPYC, Intel Xeon).", "melt, quench and vibrations of the glass with PET-MAD, 6 runs (120 atoms): 3,242 to 4,259 s each on 4 vCPUs (AMD EPYC).", "r²SCAN relaxation of the glass in our DFT code, 6 runs (120 atoms): 161 to 710 s each on 16 vCPUs (Intel Xeon).", "levels of the glass in our DFT code, once with HSE06 and twice with dielectric-dependent PBE0, 6 runs (120 atoms): 285 to 844 s each on 16 vCPUs (AMD EPYC, Intel Xeon).", "melt and quench of the film with PET-MAD, 16 runs (147 atoms): 1,619 to 2,814 s each on 4 vCPUs (AMD EPYC).", "relaxation of the sheet on the film with PET-MAD and D3, 16 runs (183 atoms): 581 to 711 s each on 4 vCPUs (AMD EPYC).", "r²SCAN+rVV10 relaxation of the stack in our DFT code, 16 runs (183 atoms): 52 to 337 s each on 16 vCPUs (AMD EPYC, Intel Xeon)."]}